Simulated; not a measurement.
{"formula": "Li3LuBr6", "space_group": "C2/c", "property": "spin–orbit splittings at the band edges", "method": {"name": "r²SCAN with spin–orbit coupling", "program": "dft", "known_error": "In our tests on 11 semiconductors with no atom heavier than tellurium, r²SCAN's split-off energies were typically 5% under the measured ones (in Carrier and Wei, arXiv:cond-mat/0403409), while its gaps are usually too narrow, and its spin splittings have had only one test against measurement (Sakano et al., arXiv:1205.3005)."}, "notes": ["The bands, and so the gap, were made self-consistent with spin–orbit coupling, with no atom moved.", "The crystal has an inversion, which with time reversal keeps every level twofold, so no band's spins are split.", "Coordinates of k are in the reciprocal axes of the conventional cell.", "The remaining notes are on the crystal's structure and ground state.", "The gap of a halide in r²SCAN+rVV10 is typically 25 to 35% too narrow, by our tests."], "caution": "Some of these results are doubtful; see the notes after them.", "values": {"r²SCAN_gap_without_the_coupling_eV": 4.91, "r²SCAN_gap_with_the_coupling_eV": 4.73, "valence_top_at": "Γ", "conduction_bottom_at": "zone-boundary point k = (0.5, 0.5, −0.5)", "valence_spin_splitting_meV": 0, "valence_spin_splitting_coefficient_α_eV_Å": 0, "conduction_spin_splitting_meV": 0, "conduction_spin_splitting_coefficient_α_eV_Å": 0}, "structure": {"cell": {"a": 6.755, "b": 11.667, "c": 12.876, "beta": 100.05}, "sites": [["Li", "4e", 0, 0.586, 0.25], ["Li", "8f", 0.243, 0.4191, 0.4998], ["Lu", "4c", 0.25, 0.25, 0], ["Br", "8f", 0.1238, 0.2542, 0.6219], ["Br", "8f", 0.1244, 0.4168, 0.1232], ["Br", "8f", 0.1314, 0.0812, 0.1227]], "relaxed_in": "r²SCAN+rVV10", "starting_structure": "a guess, made by putting other elements into another crystal's structure, and relaxing or resizing it with learned potentials"}, "ground_state": {"method": "r²SCAN+rVV10", "program": "dft", "energy_above_hull_meV_per_atom": 3, "magnetic_order": "none"}, "notes_on_the_results": {"notes": ["Without the coupling, the valence edge at Γ has three levels within 57 meV. With it, the second pair of levels there lies 36 meV lower than the first, and the third 155 meV lower. The closest fit to one threefold level has a split-off energy of 131 meV. That doesn't count as a value, since without the coupling another level lies only 104 meV beyond them, and may be among those pairs.", "Without the coupling, the conduction edge isn't a threefold level that lies clear of the other bands, so it gets no split-off energy."]}, "run_times": {"this_property": ["r²SCAN single point (20 atoms, 24 k-points): 5 s on 4 vCPUs (AMD EPYC).", "r²SCAN single point (20 atoms, 108 k-points): 10 s on 16 vCPUs (Intel Xeon).", "r²SCAN single point with band energies, 2 runs (20 atoms, 24 k-points): 5 s (bands at 18 k-points) and 11 s (bands at 55 k-points) on 16 vCPUs (Intel Xeon).", "r²SCAN+SOC single point with band energies (20 atoms, 24 k-points, with a search for the band edges over many further k-points): 33 s on 16 vCPUs (Intel Xeon).", "Together these used 16 vCPU-minutes."]}}